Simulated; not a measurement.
{"material": "Gd on AlSb(001)", "family": "semiconductors under one contact", "design": {"semiconductor": "AlSb", "face": "(001)", "contact": "Gd"}, "name": "Gd on AlSb(001)", "semiconductor": "AlSb", "semiconductor_face": "(001)", "contact": "Gd", "contact_structure": "hcp", "contact_space_group": "P6_3/mmc", "spin": "none, so any magnetic order is left out", "terminating_element": null, "segregated_element": null, "method": "Periodic cells of alternating semiconductor and contact, each with two interfaces and its own orientation of the contact, which takes the strain. The learned potential PET-MAD chose each cell's endings and arrangement. Our DFT code then relaxed all but the semiconductor's middle in r²SCAN (PAW, 480 eV). A barrier joins r²SCAN's Fermi level to the bulk's HSE06 band edges through the electrostatic potential in that middle, with spin–orbit coupling in the valence edge. It and the interface energy are means of the cell's two interfaces. The interface energy is against the bulk semiconductor and the strained contact, whose strain energy is the learned potential's, at the chemical potentials given, which are in the middle of any range that is left free, and against the pure element for any added atoms. That with no reservoir has each cell at the potentials that favour it least, of those that the two crystals allow. A relaxation has settled once its forces are under 0.12 eV/Å and the next step promises under 0.03 eV, or once they are under 0.35 eV/Å and two steps have gained under 0.03 eV.", "check_against_measurements": {"summary": "The calculated electron barriers were compared with 84 published values, for cleanly laid metals and a few silicides on 16 semiconductors, and their difference between two semiconductors under one contact was 0.42 eV off (root mean square), or 0.38 eV without two partly finished cases. Diamond, SiC, GaN and ZnO were then set aside, as their barriers had been 0.6 to 1.2 eV off in separate checks of changing the contact, and on the other eleven it was 0.30 eV off, against 0.58 eV for predicting none, with barriers that were 0.16 eV too low on average, and nearly 0.4 eV on ZnS, ZnTe and CdTe. The difference between two contacts on one III–V crystal was worse than predicting none, and so was that between two nitrides or other such compounds on Si or Ge. On Ge, counting a later comparison, six of the seven contacts that were calculated under 0.35 eV measure 0.49 to 0.60. The ordered alloys, InAs, GaSb, AlSb, AlP, BP, BAs, BeTe, CdSe, the polar faces of CdS, compound contacts on any of these but Si and Ge, hole barriers, interface energies and the effect of changing the face are unchecked.", "properties": {"electron barrier": {"bar": "missed, with an error in a change of 0.42 eV, against a bar of 0.40 and 1.50 for predicting no change, once two partly finished cases are counted", "least_change_taken_as_resolved": "0.45 eV"}}, "failed": {"a barrier's change between two contacts on one III–V crystal": "an error in a change of 0.22 eV, against a bar of 0.40 and 0.17 for predicting no change", "a barrier's change between two nitrides or other such compounds on Si or Ge": "an error in a change of 0.36 eV, against a bar of 0.40 and 0.26 for predicting no change"}}, "known_limit": "Where our DFT code holds a lanthanide's 4f shell in the core, it uses pslibrary's PAW files with an added f projector. That projector was set by agreement with VASP, so a repeat in VASP isn't wholly independent.", "notes": ["the 4f electrons of Gd are held in the core, as for a trivalent atom", "every interface is clean and at 0 K; the search lets the outer 3 to 4 Å of each crystal mix, which for a reactive metal can take up most or all of the contact, as that may be only 11 Å thick", "the search is short and can miss the lowest arrangement, and the barriers have no image lowering or band bending", "the k-mesh is shifted to leave out the zone's centre, so states at a band's very edge aren't sampled; a negative barrier means that the Fermi level lies in the band, and its size is rough", "VASP supplied the band edges' small steps from the k-mesh to the true extrema, and the spin–orbit shift", "the learned potential was given Y in place of Gd"], "caution": "Some of these results are doubtful; see the notes after them.", "electron_barrier_eV": 0.46, "hole_barrier_eV": 1.11, "hse06_band_gap_eV": 1.57, "interface_energy_J_per_m2": -1.98, "interface_energy_with_no_reservoir_J_per_m2": -1.87, "values_are": "means over the cells", "cells_without_a_result": 0, "barrier_standard_error_eV": 0.14, "barrier_standard_error_is": "from the 0.14 eV by which such a contact's cells usually scatter", "chemical_potentials_against_the_elements_eV": {"Al": -0.27, "Sb": -0.27, "Gd": 0.0}, "cells": [{"contact_face": "(0001)", "contact_strains_percent": [1.1, -2.8], "area_angstrom2": 57.3, "formula": "Al24Gd31Sb27", "electron_barrier_eV": 0.46, "hole_barrier_eV": 1.11, "interface_energy_J_per_m2": -1.98, "rough_electron_barriers_at_the_semiconductors_upper_and_lower_faces_from_the_field_in_its_middle_eV": [0.55, 0.36], "k_mesh": [4, 4, 1], "largest_force_eV_per_angstrom": 0.045, "relaxation_settled": true, "thickest_mixed_layer_angstrom": 5.0, "contact_atoms": 31, "contact_atoms_over_3.6_angstrom_from_the_semiconductors": 10, "structure_from_the_learned_potential": {"lattice_angstrom": [[4.37, 4.37, 0.0], [-8.74, 4.37, 0.0], [-2.26, -0.073, 43.236]], "species": ["Gd", "Gd", "Gd", "Gd", "Gd", "Sb", "Sb", "Sb", "Gd", "Gd", "Al", "Gd", "Al", "Gd", "Al", "Gd", "Gd", "Sb", "Sb", "Sb", "Al", "Al", "Al", "Sb", "Sb", "Sb", "Al", "Al", "Al", "Sb", "Sb", "Sb", "Al", "Al", "Al", "Sb", "Sb", "Sb", "Al", "Al", "Al", "Sb", "Sb", "Sb", "Al", "Al", "Al", "Sb", "Sb", "Sb", "Al", "Al", "Al", "Sb", "Sb", "Sb", "Al", "Al", "Al", "Gd", "Gd", "Gd", "Gd", "Gd", "Sb", "Sb", "Sb", "Gd", "Gd", "Gd", "Gd", "Gd", "Gd", "Gd", "Gd", "Gd", "Gd", "Gd", "Gd", "Gd", "Gd", "Gd"], "cartesian_positions_angstrom": [[0.585, 0.96, -18.286], [-5.35, 2.757, -18.213], [-2.032, 3.844, -18.135], [1.554, 4.401, -18.112], [-4.715, 6.287, -18.085], [-2.739, 2.072, -15.856], [-2.639, 6.137, -15.773], [1.805, 2.079, -15.691], [3.932, 4.254, -14.908], [-4.948, 4.133, -14.811], [0.921, 5.315, -13.579], [-1.808, 3.879, -13.343], [-2.753, 7.016, -13.186], [1.561, 2.349, -12.591], [-1.232, 1.002, -12.23], [-0.159, 6.513, -11.13], [-4.208, 6.59, -10.672], [-6.533, 4.492, -10.207], [-2.218, 4.209, -10.173], [2.128, 4.215, -10.034], [0.02, 0.114, -8.501], [-4.38, 4.352, -8.467], [-0.101, 4.305, -8.506], [-4.351, 6.601, -6.993], [0.0, 2.206, -6.922], [-4.385, 2.147, -6.984], [-2.185, 2.185, -5.408], [-2.185, 6.555, -5.408], [2.185, 2.185, -5.408], [-2.185, 4.37, -3.863], [-6.555, 4.37, -3.863], [2.185, 4.37, -3.863], [-8.74, 4.37, -2.318], [0.0, 4.37, -2.318], [-4.37, 4.37, -2.318], [0.0, 2.185, -0.772], [-4.37, 2.185, -0.772], [-4.37, 6.555, -0.772], [-2.185, 6.555, 0.772], [-6.555, 6.555, 0.772], [-2.185, 2.185, 0.772], [-6.555, 4.37, 2.318], [2.185, 4.37, 2.318], [-2.185, 4.37, 2.318], [0.0, 4.37, 3.863], [-4.37, 4.37, 3.863], [0.0, 0.0, 3.863], [-4.37, 2.185, 5.408], [-4.37, 6.555, 5.408], [0.0, 2.185, 5.408], [-6.54, 6.654, 6.928], [-2.2, 2.175, 6.916], [-2.183, 6.523, 6.947], [-6.568, 4.426, 8.46], [-2.213, 4.304, 8.519], [2.088, 4.436, 8.551], [-0.041, 0.544, 10.168], [-0.14, 3.8, 10.261], [-4.388, 4.231, 10.213], [-2.355, 6.602, 10.714], [-6.259, 6.678, 10.764], [-4.339, 4.431, 13.171], [0.092, 4.519, 13.229], [0.045, 0.121, 13.217], [-2.128, 6.657, 13.835], [2.205, 2.245, 13.884], [-2.088, 2.389, 13.935], [-6.301, 4.281, 16.35], [-0.041, 2.418, 16.371], [-2.657, 4.938, 16.396], [0.648, 6.012, 16.481], [-5.332, 7.707, 16.539], [-3.305, 7.063, 19.29], [-4.251, 3.612, 19.299], [-1.629, 1.001, 19.315], [1.891, 1.842, 19.304], [-0.729, 4.443, 19.308], [-6.252, 4.222, 22.2], [-2.726, 5.056, 22.204], [-0.132, 2.446, 22.183], [3.378, 3.285, 22.185], [0.696, 5.976, 22.215]]}, "structure_relaxed_in_r2scan": {"lattice_angstrom": [[4.37, 4.37, 0.0], [-8.74, 4.37, 0.0], [-2.258, -0.134, 43.222]], "species": ["Gd", "Gd", "Gd", "Gd", "Gd", "Sb", "Sb", "Sb", "Gd", "Gd", "Al", "Gd", "Al", "Gd", "Al", "Gd", "Gd", "Sb", "Sb", "Sb", "Al", "Al", "Al", "Sb", "Sb", "Sb", "Al", "Al", "Al", "Sb", "Sb", "Sb", "Al", "Al", "Al", "Sb", "Sb", "Sb", "Al", "Al", "Al", "Sb", "Sb", "Sb", "Al", "Al", "Al", "Sb", "Sb", "Sb", "Al", "Al", "Al", "Sb", "Sb", "Sb", "Al", "Al", "Al", "Gd", "Gd", "Gd", "Gd", "Gd", "Sb", "Sb", "Sb", "Gd", "Gd", "Gd", "Gd", "Gd", "Gd", "Gd", "Gd", "Gd", "Gd", "Gd", "Gd", "Gd", "Gd", "Gd"], "cartesian_positions_angstrom": [[0.621, 0.946, -18.279], [-5.338, 2.856, -18.253], [-2.002, 3.906, -18.108], [1.549, 4.497, -18.116], [-4.731, 6.367, -18.135], [-2.854, 2.184, -15.783], [-2.678, 6.315, -15.758], [1.681, 2.285, -15.715], [3.915, 4.329, -14.889], [-5.06, 4.373, -14.967], [0.912, 5.162, -13.626], [-2.032, 4.107, -13.331], [-2.583, 7.291, -13.122], [1.596, 2.148, -12.576], [-1.378, 1.198, -12.2], [-0.158, 6.429, -11.094], [-4.128, 6.396, -10.787], [-6.515, 4.398, -10.169], [-2.199, 4.076, -10.133], [2.213, 4.135, -10.068], [0.052, 0.051, -8.508], [-4.368, 4.325, -8.43], [-0.026, 4.254, -8.53], [-4.356, 6.571, -6.959], [0.003, 2.166, -6.919], [-4.379, 2.108, -6.973], [-2.185, 2.185, -5.408], [-2.185, 6.555, -5.408], [2.185, 2.185, -5.408], [-2.185, 4.37, -3.863], [-6.555, 4.37, -3.863], [2.185, 4.37, -3.863], [-8.74, 4.37, -2.318], [0.0, 4.37, -2.318], [-4.37, 4.37, -2.318], [0.0, 2.185, -0.772], [-4.37, 2.185, -0.772], [-4.37, 6.555, -0.772], [-2.185, 6.555, 0.772], [-6.555, 6.555, 0.772], [-2.185, 2.185, 0.772], [-6.555, 4.37, 2.318], [2.185, 4.37, 2.318], [-2.185, 4.37, 2.318], [0.0, 4.37, 3.863], [-4.37, 4.37, 3.863], [0.0, 0.0, 3.863], [-4.37, 2.185, 5.408], [-4.37, 6.555, 5.408], [0.0, 2.185, 5.408], [-6.539, 6.656, 6.94], [-2.202, 2.178, 6.936], [-2.181, 6.523, 6.947], [-6.547, 4.42, 8.437], [-2.2, 4.314, 8.521], [2.073, 4.434, 8.555], [-0.054, 0.597, 10.111], [-0.167, 3.693, 10.269], [-4.346, 4.063, 10.22], [-2.454, 6.681, 10.717], [-6.222, 6.633, 10.743], [-4.402, 4.487, 13.158], [0.103, 4.619, 13.211], [0.028, 0.157, 13.178], [-2.19, 6.682, 13.826], [2.164, 2.307, 13.881], [-2.102, 2.451, 13.915], [-6.256, 4.269, 16.327], [-0.011, 2.436, 16.37], [-2.658, 4.896, 16.388], [0.683, 5.932, 16.529], [-5.249, 7.731, 16.522], [-3.275, 7.06, 19.26], [-4.194, 3.626, 19.319], [-1.624, 0.985, 19.345], [1.905, 1.807, 19.25], [-0.692, 4.455, 19.334], [-6.25, 4.199, 22.15], [-2.729, 5.051, 22.18], [-0.097, 2.458, 22.174], [3.406, 3.256, 22.129], [0.721, 5.986, 22.234]]}}], "notes_on_the_results": {"notes": ["in cell 1 the two interfaces together are rich in the semiconductor's anions, as the search could choose among a face's endings and add atoms; a real contact with fewer to draw on could have another barrier", "in its cell the two crystals have mixed, so the interface isn't abrupt: the barrier there is that of the mixed layer found, and not of the contact's own crystal and face, and the interface energy includes the heat of that reaction, as far as this thin cell and short search let it go", "the search could add or remove atoms at the chemical potentials given, as if from a reservoir, and the interface energy includes what that gained; had the two crystals been their only source, with pure elements left over, the same cells would give −1.87 J/m², or less if those elements reacted in turn"]}, "run_times": ["structure search with the learned potential PET-MAD (82 atoms): 500 s on 16 vCPUs (AMD EPYC).", "r²SCAN relaxation in our DFT code (82 atoms): 269 s on 16 vCPUs (AMD EPYC).", "r²SCAN single point in our DFT code (82 atoms): 468 s on 16 vCPUs (AMD EPYC)."]}